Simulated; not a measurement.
{"step": "Rh(acac)3* → Rh(acac)2* + acac*", "covered_by": "CH3*, 1 in the cell, or 0.6 a nm²", "abbreviations": {"acac": "acetylacetonate, C5H7O2"}, "face": "Rh(211)", "about": "Part of a network of reactions for the thermal atomic layer deposition of Rh on itself. The slab was cut from the crystal at rev-vdW-DF2's lattice (a = 3.811 Å), and is 8.4 Å thick, with its lowest 50% of atoms held. It has (111) terraces three atoms wide, between (100) steps. In rev-vdW-DF2's tests of this slab with Cl, CO and an adatom, a finer k-mesh than the energies' moved an energy of adsorption by up to 0.02 eV (1.3%), a wider cell (where the site was the same) by 0.006 eV (0.4%), and more held layers by 0.03 eV (1.7%), where the percentages are of those energies' mean size. The clean slab has no moment in rev-vdW-DF2, but r²SCAN+rVV10 has a magnetic state that is 2 meV an atom lower, which isn't used.", "method": "Plane-wave PAW DFT in our DFT code. rev-vdW-DF2 made the structures and vibrations, from starts that learned potentials proposed, and r²SCAN+rVV10, optB88-vdW and RPBE are single points on those structures. optB88-vdW is close kin to rev-vdW-DF2, so their agreement shows little. RPBE has no dispersion, so it binds large fragments too weakly, to the slab and to each other. A star marks what is adsorbed. Energies are electronic, with no zero-point energy unless they say so. PET-MAD ran with D3 dispersion. The slab is Rh120, with its lowest 60 atoms held, in a cell of 1.78 nm² by 27.5 Å, with a dipole correction. Its k-mesh is 2×2 shifted for structures and 2×2 shifted for energies, which are extrapolated from a Gaussian smearing of 0.2 eV. Each energy had a search for lower electronic states. rev-vdW-DF2's also tested for a magnet, and the other methods have spin only where it found one. In a bond or a structure the slab's atoms are marked (s) and the layer's (l), and z is from the slab's highest atom under the layer alone. Atoms count as bonded within 1.22 times the sum of their covalent radii plus 0.1 Å, and hollows of different stacking aren't told apart. Wavenumbers are with the slab held still, so by the reduced mass the stretch of a bond to one of its atoms is too low, by up to about half where that atom is much the lighter. The layer is held still too, so the stretch of a heavy atom's bond to one of its light atoms can be several times too low. The layer's copies are spectators, and whatever the equation names is added to them. Every structure has that same count, which stay whole on the slab but are arranged anew, and its energy is taken against the layer alone, as its own search arranged it, which needn't be the lowest way. What is added can squeeze the spectators into the rest of a small cell, which can cost more than on a wide face at this coverage. Only a metal atom that is added, bare or in a complex, may bond to spectators, and not if one of its ligands is their like. Any other bond to one counts as another species, and so as another step. Whether such a layer would form, or last at a process's temperature, isn't tested here. Each reactant and product is at its lowest found, in a cell of its own with the whole layer. But Rh(acac)3* was sought by landing the free molecule, so a lower form may lie behind a barrier. A path may pass through such a form, and the values still count from the given one.", "the_layer_alone_in_rev-vdW-DF2": {"copies_by_their_bonds": {"C to 2 Rh; H to 1 Rh": 1}}, "search": "The learned potential PET-MAD began 32 scans, tried tops in 128 further arrangements of the spectators, and refined the lowest. DFT tried 2 of its lowest paths, and a lower one may exist. Moves between sites, of the spectators too, are taken to be faster than the step.", "known_errors": ["Against 15 barriers of small molecules on Ru, Rh, Ir and NiAl, derived from measurements (three are those of functionals that match molecular beams, one of them RPBE), the mean absolute error was 0.41 eV (46% of the mean size) in rev-vdW-DF2, 0.50 (55%) in r²SCAN+rVV10, 0.35 (39%) in optB88-vdW and 0.16 (18%) in RPBE. On average rev-vdW-DF2 put the 7 from the gas 0.56 eV (77%) too low, the 5 splittings on the surface 0.29 eV (31%) too low and the 3 recombinations 0.28 eV (22%) too high. In rev-vdW-DF2, 29 differences between them of over 0.2 eV (0.87 on average) were 58% off, and 86% had the right sign. So rev-vdW-DF2 missed our pass mark (0.2 eV and 25%, with differences under 50% off and 85% right in sign). RPBE met it. Trends between faces are barely tested. No measured case had a halogen, a precursor or a large ligand, or was on Mo or a silicide.", "In all 26 whole reactions that were checked against tabulated enthalpies (of metal halides, carbonyls and RuO₄), all four methods put the way from the gaseous precursor to the film too far uphill, by a mean 1.6 to 1.9 eV a molecule (47% to 57% of the mean size). Their spread doesn't show this error, and how it's shared among the steps is unknown.", "That check is of clean faces. Among spectators only two values were checked, water's binding among O on Ru and CO's barrier to burning among O on Rh (with 0.44 of a layer, against the measured 0.5), and the mean absolute error was 0.18 eV (20% of the mean size) in rev-vdW-DF2, 0.33 (37%) in r²SCAN+rVV10, 0.18 (21%) in optB88-vdW and 0.27 (30%) in RPBE. These are too few for a pass.", "A lower arrangement may exist. A fragment that is no step's reactant has seldom had such a start.", "Of 161 random states and tops on covered faces, a search twice as long from another seed found one lower by over 0.1 eV for 29 (18%), by 1.12 eV at most, and only a higher one for 25. It found one for 1 of the 2 that had none.", "In 14 random cases with no spin in the narrower cells, VASP's r²SCAN+rVV10 gave the saddles' heights over their two ends within 0.008 eV of this program's on average (1.0% of their mean size), and 0.04 eV at worst."], "outcome": "The top is a saddle that was converged on DFT's forces, with a negative curvature along its mode. DFT relaxations from its two sides gave the structures before and after it. Those could stop at 0.05 eV/Å, so either may be a shelf and no true minimum. It's the highest point of a path of several stages, not all of which DFT followed. The reactants are still whole on both sides of this saddle, so it only changes how they're bound. ", "top_above_the_reactants_eV": {"covered": {"rev-vdW-DF2": 0.92, "r²SCAN+rVV10": 0.88, "optB88-vdW": 0.93, "RPBE": 1.53, "range": "0.65 eV, 61% of their mean size (0.05 eV without RPBE)"}, "clean": {"rev-vdW-DF2": 1.03, "r²SCAN+rVV10": 0.88, "optB88-vdW": 1.08, "RPBE": 2.02}}, "top_above_the_free_molecule_eV": {"covered": {"rev-vdW-DF2": -1.9, "r²SCAN+rVV10": -2.6, "optB88-vdW": -2.06, "RPBE": 1.61, "range": "4.21 eV, 206% of their mean size (0.70 eV without RPBE)", "signs": "differ, but only by RPBE's"}, "clean": {"rev-vdW-DF2": -1.8, "r²SCAN+rVV10": -2.61, "optB88-vdW": -1.9, "RPBE": 2.05}}, "rise_of_the_top_from_the_clean_face_eV": {"rev-vdW-DF2": -0.1, "r²SCAN+rVV10": 0.01, "optB88-vdW": -0.15, "RPBE": -0.44, "range": "0.45 eV, 257% of their mean size (0.16 eV without RPBE)", "signs": "too near zero to tell"}, "rates": {"about": "By transition-state theory, at kT/h over the highest in free energy of the top and the two sides, with no tunnelling, diffusion or count of equivalent paths. Where two fragments meet, a constant is per site, and is to be multiplied by both coverages. The adsorbate's atoms vibrate harmonically on a rigid slab, with imaginary modes and those under 50 cm⁻¹ raised to that, which understates the entropy of what is loosely bound. They leave out the layer's own vibrations and the entropy of its arrangements. The products apart have no energy here, so no rise to them is counted.", "°C": [200, 300, 400], "forward": {"rev-vdW-DF2_zero_point_change_to_the_top_eV": -0.12, "rev-vdW-DF2_prefactor_over_the_top_at_300_°C_per_s": "2.7e+12", "log10_rate_constant_per_s": {"rev-vdW-DF2": [3.9, 5.4, 6.5], "r²SCAN+rVV10": [4.3, 5.8, 6.8], "optB88-vdW": [3.8, 5.4, 6.5], "RPBE": [-2.6, 0.1, 2.0], "range": [6.9, 5.7, 4.8], "range_without_RPBE": [0.5, 0.4, 0.3]}}, "from_the_gas": {"about": "Of an ideal gas that is trapped at every collision, and then either leaves or takes this step, on 15 sites a nm². It assumes a free way to where the path begins, which may be a ready hole in the layer, so the real chance may be orders of magnitude lower.", "collisions_per_site_and_s_at_10_Pa": [4000.0, 3700.0, 3400.0], "log10_chance_per_collision_if_the_way_in_is_free": {"rev-vdW-DF2": [0.0, 0.0, 0.0], "r²SCAN+rVV10": [0.0, 0.0, 0.0], "optB88-vdW": [0.0, 0.0, 0.0], "RPBE": [-24.4, -21.5, -19.5], "range": [24.4, 21.5, 19.5], "range_without_RPBE": [0.0, 0.0, 0.0]}}}, "in_rev-vdW-DF2": {"apart": {"Rh(acac)3*": "C to 1 Rh (×3); O to 1 Rh"}, "along_the_path": {"before": {"eV_against_the_top_on_the_structures_mesh": -0.24, "parting_Rh1–O21_Å": 2.1, "bonded": "O to 1 Rh (×4); C to 1 Rh (×5)"}, "top": {"eV_against_the_top_on_the_structures_mesh": 0.0, "parting_Rh1–O21_Å": 2.25, "bonded": "O to 1 Rh (×4); C to 1 Rh (×4); C to 2 Rh"}, "after": {"eV_against_the_top_on_the_structures_mesh": -0.46, "parting_Rh1–O21_Å": 2.44, "bonded": "O to 1 Rh (×4); C to 1 Rh (×5)"}}, "at_the_top": {"bonds_to_the_slab_Å": {"O21–Rh(s)": [2.19], "C22–Rh(s)": [2.19], "C24–Rh(s)": [2.44, 2.53], "O29–Rh(s)": [2.02], "C34–Rh(s)": [2.15], "O35–Rh(s)": [2.16], "C36–Rh(s)": [2.17], "C38–Rh(s)": [2.18], "O43–Rh(s)": [2.13]}, "own_bonds_Å": {"C2–C6": 1.51, "Rh1–O7": 2.0, "C6–O7": 1.29, "C6–C8": 1.4, "C8–C10": 1.41, "C10–C11": 1.51, "Rh1–O15": 1.99, "C10–O15": 1.28, "C16–C20": 1.5, "Rh1–O21": 2.25, "C20–O21": 1.3, "C20–C22": 1.44, "C22–C24": 1.45, "C24–C25": 1.51, "C24–O29": 1.32, "C30–C34": 1.51, "Rh1–O35": 2.19, "C34–O35": 1.35, "C34–C36": 1.46, "C36–C38": 1.44, "C38–C39": 1.51, "Rh1–O43": 2.04, "C38–O43": 1.38}, "bader_charge_e": -0.92, "bader_charges_e": {"Rh1": 1.1, "C2": 0.02, "C6": 0.73, "O7": -1.05, "C8": -0.05, "C10": 0.74, "C11": 0.02, "O15": -1.06, "C16": -0.02, "C20": 0.75, "O21": -1.09, "C22": -0.11, "C24": 0.63, "C25": 0.02, "O29": -1.03, "C30": 0.03, "C34": 0.54, "O35": -0.98, "C36": -0.1, "C38": 0.47, "C39": 0.02, "O43": -0.98}, "work_function_eV": {"the_layer_alone": 5.0, "with_it": 3.87}, "moment_of_the_cell_μB": 0.87, "wavenumbers_cm-1": "99i 42 46 50 60 72 76 79 88 92 93 104 121 127 133 147 171 172 178 184 186 193 205 207 215 238 246 252 257 261 276 296 299 329 343 361 366 376 398 422 424 445 467 477 510 525 527 560 568 613 615 627 646 669 770 779 792 818 845 858 877 921 927 935 942 971 985 989 993 994 999 1001 1009 1014 1016 1080 1136 1178 1182 1183 1235 1257 1258 1290 1316 1331 1339 1340 1346 1346 1348 1360 1381 1392 1402 1407 1412 1416 1419 1420 1420 1422 1424 1426 1427 1442 1504 1513 2723 2897 2909 2910 2925 2947 2950 2957 2992 2993 2993 3002 3003 3014 3023 3028 3033 3034 3048 3049 3108", "to_the_nearest_spectators_Å": ["H40–H(l) 2.77"], "structure_Å": "Rh1 0.00 0.00 2.68; C2 -1.53 -2.70 5.62; H3 -2.21 -3.23 4.94; H4 -2.02 -2.55 6.59; H5 -0.64 -3.34 5.76; C6 -1.12 -1.39 4.99; O7 -0.50 -1.53 3.87; C8 -1.43 -0.18 5.62; H9 -1.93 -0.24 6.58; C10 -1.17 1.11 5.11; C11 -1.58 2.32 5.90; H12 -2.03 2.06 6.86; H13 -2.31 2.91 5.31; H14 -0.71 2.97 6.06; O15 -0.63 1.37 3.98; C16 -1.22 3.79 1.93; H17 -0.31 4.08 1.35; H18 -0.88 3.76 2.98; H19 -2.00 4.55 1.81; C20 -1.68 2.41 1.58; O21 -0.80 1.53 1.22; C22 -3.06 2.12 1.90; H23 -3.55 2.93 2.44; C24 -3.67 0.82 2.07; C25 -4.90 0.72 2.95; H26 -5.51 -0.14 2.64; H27 -5.51 1.63 2.92; H28 -4.57 0.55 3.99; O29 -3.02 -0.30 1.84; C30 4.23 0.94 2.65; H31 4.20 0.88 3.75; H32 4.23 2.00 2.36; H33 5.16 0.47 2.29; C34 3.03 0.24 2.07; O35 1.88 0.94 2.05; C36 3.00 -1.22 2.09; H37 3.81 -1.71 2.63; C38 1.84 -2.02 1.78; C39 1.65 -3.38 2.41; H40 1.01 -4.01 1.78; H41 1.15 -3.24 3.38; H42 2.62 -3.89 2.56; O43 0.65 -1.44 1.39; Rh(s) 0.22 1.66 -0.71; Rh(s) -4.26 2.07 0.06; Rh(s) -3.78 -0.64 0.00; Rh(s) 2.63 0.78 0.04; Rh(s) 3.15 -1.93 0.04; Rh(s) 0.77 -1.04 -0.70; H(l) -1.75 -3.83 2.02"}}, "notes": ["On the clean face, the reactants are still whole on both sides of the saddle, so it only changes how they're bound."], "doubts": ["The barrier to getting through the layer from the gas has no estimate here, and may be what limits this step.", "Some of these results are doubtful; see the notes after them."], "notes_on_the_results": {"doubts": ["The top has a moment, but r²SCAN+rVV10 would make the whole slab a magnet. So that method ran without spin, and its energy includes rev-vdW-DF2's change with spin, of -0.07 eV."]}, "run_times": ["a search for a fragment's layers with the learned potential PET-MAD (240 atoms): 11,881 s on 16 vCPUs (Intel Xeon).", "anneals by molecular dynamics, and relaxations with a learned potential, and not DFT (124 atoms): 96 s on one shared H100.", "relaxations with a learned potential, and not DFT (124 atoms): 1 s on one shared H100.", "rev-vdW-DF2 relaxation of a slab in our DFT code, 5 runs (124 atoms): 314 to 846 s each on 16 vCPUs (AMD EPYC, Intel Xeon).", "rev-vdW-DF2 single point on a slab in our DFT code, with a search for lower electronic states, 5 runs (124 to 167 atoms): 108 to 658 s each on 16 vCPUs (AMD EPYC, Intel Xeon).", "a search for a fragment's poses with the learned potential PET-MAD (163 atoms): 2,488 s on 16 vCPUs (AMD EPYC).", "a search for a step's saddles with the learned potential PET-MAD, 2 runs (163 to 167 atoms): 5,835 to 6,701 s each on 16 vCPUs (AMD EPYC, Intel Xeon).", "a search for a fragment's poses among spectators with the learned potential PET-MAD (167 atoms): 940 s on 16 vCPUs (AMD EPYC).", "rev-vdW-DF2 search for a saddle and its ends in our DFT code, with the learned potential PET-MAD choosing the steps (167 atoms): 10,822 s on 16 vCPUs (Intel Xeon).", "r²SCAN+rVV10 single point on a slab in our DFT code, with a search for lower electronic states, 2 runs (124 to 167 atoms): 455 to 1,313 s each on 16 vCPUs (Intel Xeon).", "optB88-vdW single point on a slab in our DFT code, with a search for lower electronic states, 2 runs (124 to 167 atoms): 124 to 671 s each on 16 vCPUs (Intel Xeon).", "RPBE single point on a slab in our DFT code, with a search for lower electronic states, 2 runs (124 to 167 atoms): 91 to 455 s each on 16 vCPUs (AMD EPYC, Intel Xeon).", "rev-vdW-DF2 force constants of an adsorbate by finite differences in our DFT code, 8 runs (167 atoms): 4,071 to 6,832 s each on 16 vCPUs (Intel Xeon)."]}